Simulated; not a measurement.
{"formula": "YBiTe3", "space_group": "R3m", "property": "effective masses", "method": {"name": "r²SCAN+rVV10 without spin–orbit coupling or phonons, as the bare bands' conductivity masses, averaged over each edge's carriers at 300 K", "program": "The DFT code and BoltzTraP2 26.3.1", "known_error": "In our tests on two lead chalcogenides, of whose gaps spin–orbit coupling takes much, masses without it were about four times the measured ones or more."}, "notes": ["A carrier's mass is the harmonic mean over directions.", "The distance to the next band is the least at one k-point, among the states within 0.1 eV of the edge.", "Coordinates of k are in the reciprocal axes of the conventional cell.", "The remaining notes are on the crystal's structure and ground state.", "The ground state's two gaps alone don't show whether spin–orbit coupling has inverted the bands.", "Without spin–orbit coupling, the gap in r²SCAN+rVV10 of a compound of Pb, Bi or Po can be far wider than the real one, as it is in PbTe and Bi₂Te₃.", "With spin–orbit coupling a gap in r²SCAN+rVV10 is usually too narrow, unless the bands are inverted, so it needn't be nearer the real one than the gap without."], "caution": "Some of these results are doubtful; see the notes after them.", "values": {"electron_mass_mₑ": 0.82, "electron_masses_by_direction_mₑ": {"in the ab plane": 0.76, "along c": 0.96}, "electron_density_of_states_mass_mₑ": 1.6, "effective_density_of_conduction_states_at_300_K_per_cm3": 5.3e+19, "conduction_bottom_at": "zone-boundary point k = (0, 0, 1.5)", "distance_to_the_next_conduction_band_eV": 0.18, "hole_mass_mₑ": 0.62, "hole_masses_by_direction_mₑ": {"in the ab plane": 0.65, "along c": 0.55}, "hole_density_of_states_mass_mₑ": 0.82, "effective_density_of_valence_states_at_300_K_per_cm3": 1.9e+19, "valence_top_at": "zone-boundary point k = (0, 0, 1.5)", "distance_to_the_next_valence_band_eV": 0.2}, "structure": {"cell": {"a": 4.367, "c": 31.336}, "sites": [["Y", "3a", 0, 0, 0], ["Bi", "3a", 0, 0, 0.2024], ["Te", "3a", 0, 0, 0.385], ["Te", "3a", 0, 0, 0.6053], ["Te", "3a", 0, 0, 0.8155]], "relaxed_in": "r²SCAN+rVV10", "starting_structure": "a calculated one from the Materials Project"}, "ground_state": {"method": "r²SCAN+rVV10", "program": "dft", "energy_above_hull_meV_per_atom": 26, "magnetic_order": "none"}, "notes_on_the_results": {"notes": ["Spin–orbit coupling, which is left out, takes much of HSE06's gap, so the real masses may be far from these, and even several times lighter.", "Spin–orbit coupling may invert these bands, which would make these masses false."]}, "run_times": {"this_property": ["r²SCAN+rVV10 single point with band energies, 2 runs (5 atoms, 64 k-points): 7 s (bands at 1 k-point) and 12 s (bands at 48 k-points) on 4 vCPUs (AMD EPYC).", "r²SCAN+rVV10 single point with band energies, 5 runs (5 atoms, 64 k-points): from 12 s (bands at 199 k-points) to 26 s (bands at 320 k-points) on 16 vCPUs, summing to 79 s.", "BoltzTraP2, band interpolation and Boltzmann transport (5 atoms, 6 bands, 701 irreducible k-points): 41 s on 4 vCPUs (AMD EPYC).", "Together these used 25 vCPU-minutes."]}}